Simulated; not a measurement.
{"formula": "Pd4InSn", "space_group": "C2/m", "property": "orbital make-up of the electronic states", "method": {"name": "r²SCAN, with Löwdin's projections of the states", "program": "our DFT code", "known_error": "In our tests on 61 crystals, our DFT code and VASP agreed within 0.05 eV on a centre and 1 point on a share nine times in ten, but another choice of orbitals often changes a share by 10 to 60% of itself, and typically moves a centre by 0.1 eV, or by 0.3 for an early metal's d and 0.7 for a metal's p."}, "notes": ["Our DFT code projects the states on free atoms' orbitals, made orthogonal by Löwdin's method, and our own script averages over energy, so counts and shares are approximate.", "A shell's centre is the mean energy of the middle 80% of its filled states, over all its element's atoms, and its marks are the means around their 10% and 90% points. Its count includes its share of the bonds, so a formally empty shell has one too.", "Energies are from the Fermi level, and states are counted down to −12 eV, or −17 for In 5s, In 5p, Sn 5s and Sn 5p. A shell may have gaps between its marks, so its centre is a mean and needn't be a level. Weight in a distant band can pull a mark far out, and the centre too.", "Densities of states are of both spins, and are converged to about 5%, except beside narrow peaks and in dips. Those at the Fermi level are averaged over about 0.1 eV, so beside a steep edge they take in its tail.", "The rest of the states lies in shells that aren't named, such as most elements' outer s, or in no orbital, as between the atoms. Most metals' empty p shells aren't projected on, so their neighbours' counts and shares take in part of that weight.", "These states are calculated without spin–orbit coupling, which would split In 5p and Sn 5p."], "values": {"filled_shells": {"Pd 4d": {"electrons_per_atom": 9.4, "centre_eV": -2.89, "lower_mark_eV": -4.6, "upper_mark_eV": -1.3}, "In 5s": {"electrons_per_atom": 1.0, "centre_eV": -6.64, "lower_mark_eV": -8.7, "upper_mark_eV": -2.4}, "In 5p": {"electrons_per_atom": 2.0, "centre_eV": -3.8, "lower_mark_eV": -7.6, "upper_mark_eV": -0.7}, "Sn 5s": {"electrons_per_atom": 1.3, "centre_eV": -8.36, "lower_mark_eV": -9.8, "upper_mark_eV": -2.8}, "Sn 5p": {"electrons_per_atom": 2.6, "centre_eV": -3.99, "lower_mark_eV": -6.6, "upper_mark_eV": -0.7}}, "states_at_the_fermi_level_per_eV_per_atom": 0.37, "mean_states_per_eV_per_atom_in_ranges_from_the_fermi_level": {"−1.5 to 0 eV": 0.81, "−0.3 to 0 eV": 0.38, "0 to 0.3 eV": 0.36, "0 to 1.5 eV": 0.33}, "shares_at_the_fermi_level_percent": {"Pd 4d": 45, "Sn 5p": 18, "In 5p": 15, "Sn 5s": 5, "In 5s": 4, "the rest": 14}, "states_at_the_fermi_level_per_eV_per_atom_of_its_element": {"Pd 4d": 0.25, "In 5s": 0.085, "In 5p": 0.33, "Sn 5s": 0.11, "Sn 5p": 0.4}}, "structure": {"cell": {"a": 4.748, "b": 8.863, "c": 4.752, "beta": 94.5}, "sites": [["Pd", "4g", 0, 0.3388, 0], ["Pd", "4h", 0, 0.1613, 0.5], ["In", "2a", 0, 0, 0], ["Sn", "2d", 0, 0.5, 0.5]], "relaxed_in": "r²SCAN", "starting_structure": "a calculated one from the Alexandria database"}, "ground_state": {"method": "r²SCAN", "program": "our DFT code", "energy_above_hull_meV_per_atom": 77, "magnetic_order": "none"}, "notes_on_the_results": {"notes": ["Within 1.5 eV of the Fermi level the density of states, per eV and atom and averaged over about 0.1 eV, is highest (2.41) at −1.45 eV. It stays above half of that from −2.68 to −1.23 eV, which reaches beyond those 1.5 eV. Within 1.5 eV of the Fermi level it is lowest (0.28) at the upper end of that range."]}, "run_times": {"this_property": ["Our DFT code, r²SCAN single point with density of states (6 atoms, 648 k-points, 3,584-point k-mesh for the density of states): 80 s on 16 vCPUs (Intel Xeon)."]}}